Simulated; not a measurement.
{"property": "XPS core-level shifts at a defect", "host": "bixbyite Sc₂O₃", "formula": "Sc2O3", "space_group": "Ia-3", "defect": "Zr on a site of Sc next to a vacancy of Sc", "symbol": "Zr_Sc–v_Sc(-2)", "charge": -2, "series": ["Core-level shifts of Zr in bixbyite Sc₂O₃", "Core-level shifts of the host's atoms around a guest on a site of Sc next to a vacancy of Sc in bixbyite Sc₂O₃"], "method": "Every value is calculated by DFT, and not measured, in the plane-wave PAW program VASP 6.6.1. The cell has 160 sites, on a lattice from r²SCAN in our DFT code, with one mean-value k-point, a cutoff of 410 eV and the PAW files O, Sc_sv and Zr_sv. The start is the lowest state of this charge in an earlier search of many sites, shapes and spins, in r²SCAN and HSE06. Its relaxation is in the meta-GGA r²SCAN, as a closed shell. That state's bonds, charges and core levels are used to choose at most three atoms, within 5.5 Å of the defect. On that structure, r²SCAN, the screened hybrid HSE06 and the GGA PBEsol give each one's binding energy as the difference of two total energies (ΔSCF), without and with a whole core hole. Its electron leaves the cell, the valence electrons relax, and the atoms and the other core electrons are held. The hole has no spin, and there is no spin–orbit coupling. Such an energy holds a constant of the PAW file, so only its shift is given, from a reference in the same supercell. Our own code aligns each cell with the perfect one by its far atoms' core levels, and takes out the potential of a charged defect's images, as Kumagai and Oba's point charges (Phys. Rev. B 89, 195205) in the crystal's calculated static permittivity. Bader charges are from critic2, with the smooth valence density summed in the whole density's basins, so they can differ from all-electron ones. The warm-ups start from neutral atoms' density, which in a charged cell draws a harmless warning from VASP's mixer (BRMIX).", "definitions": "A positive shift is to a higher binding energy. It's that between two peaks of one sample, with one Fermi level, in the limit of few defects. A defect that moves the Fermi level also moves all the peaks together, which isn't counted. A charged defect's own potential is counted, with no screening by free carriers or by a nearby defect of the other sign. The initial-state part is from the Kohn–Sham core level in the ground state, and the screening part is the rest, which is negative where the electrons screen the hole better than at the reference. The final state is the one that an SCF with a closed shell reached, and there are no satellites, widths or intensities. Few atoms lie beside a dilute defect, so a shift doesn't show that its peak could be seen. A small v is a vacancy.", "lab_check": "This method missed its lab check, whose mark was a mean miss of 25%. On 36 shifts of a host's atom with one or two known bonds changed, r²SCAN's mean miss was 0.63 eV, or 56% of the measured shifts' mean size (59% in HSE06 and 52% in PBEsol). Of the 34 that were measured at 0.3 eV or more, it gave 33 the right sign and 1 almost no shift, but it gave the smaller shift of Si–H in silicon the wrong sign. All are lines of O, C, Si, Ge or As, so no metal's line was checked, and none was measured at a lone defect in a bulk crystal. They are of the same bond at a surface, at an interface or in a film, where its strain, screening and charge differ. Our shift was too large in 13 of the 14 where our defect was charged (mostly O–H), and too small in 15 of the 22 where it was neutral. On 6 shifts between two forms of a guest, mostly in heavily doped or implanted samples, r²SCAN's mean miss was 2.55 eV (89%), with every sign right. Most of that miss is from two shifts in SiO₂ between forms of opposite charge, which it made about 2.5 times too large.", "known_error": "In our tests in r²SCAN, a cell about twice as large moved 35 shifts at 16 charged defects by a mean 0.02 eV (1.5% of their mean size) and at most 0.08, and 12 shifts at 6 neutral ones by a mean 0.04 eV (6%) and at most 0.15, at a deep defect in silicon. A cutoff of 600 eV with harder PAW files for the light elements moved 20 shifts by a mean 0.01 eV (0.7%). Like atoms' core levels in the perfect cells differ by up to 0.04 eV, and mostly by under 0.01, so a shift of under 0.1 eV means little. Searching 61 defects again, with three times the random moves, found a lower state at 7 of their 183 stable charges (4%).", "lines": [{"line": "Zr 3d", "atom": "Zr1", "which": "the defect's own Zr", "neighbours_in_r²SCAN": "6 O at 1.98 to 2.21 Å", "Bader_charge_in_r²SCAN_e": 2.59, "against": "the line of Zr_Sc(+1) in the same crystal", "shift_eV": {"r²SCAN": -0.96, "HSE06": -1.01, "PBEsol": -0.92}, "agreement_between_methods": "The three methods agree on the sign. They span 0.09 eV, or 9% of their mean size.", "parts_in_r²SCAN_eV": {"initial_state": -0.95, "screening": -0.01}, "alignment_and_images_included_in_r²SCAN_eV": -0.7, "reference_sites_in_r²SCAN": [{"neighbours": "6 O at 2.07 to 2.15 Å", "Bader_charge_e": 2.61}]}, {"line": "O 1s", "atom": "O3", "which": "the O whose bonds the defect changes most, or one of several such, which is on or near a site of its own, 2.1 Å from the nearest part of the defect", "neighbours_in_r²SCAN": "2 Sc at 2.02 to 2.03 Å and 1 Zr at 2.06 Å", "Bader_charge_in_r²SCAN_e": -1.31, "against": "the line of O in the perfect crystal", "shift_eV": {"r²SCAN": -0.74, "HSE06": -0.78, "PBEsol": -0.72}, "agreement_between_methods": "The three methods agree on the sign. They span 0.06 eV, or 8% of their mean size.", "parts_in_r²SCAN_eV": {"initial_state": -0.71, "screening": -0.03}, "alignment_and_images_included_in_r²SCAN_eV": -0.43, "reference_sites_in_r²SCAN": [{"neighbours": "4 Sc at 2.08 to 2.16 Å", "Bader_charge_e": -1.38}]}, {"line": "O 1s", "atom": "O10", "which": "of the O at and around the defect, the one with the largest initial-state shift, which is on or near a site of its own, 2.4 Å from the nearest part of the defect", "neighbours_in_r²SCAN": "3 Sc at 1.97 to 2.08 Å", "Bader_charge_in_r²SCAN_e": -1.31, "against": "the line of O in the perfect crystal", "shift_eV": {"r²SCAN": -1.19, "HSE06": -1.28, "PBEsol": -1.13}, "agreement_between_methods": "The three methods agree on the sign. They span 0.15 eV, or 13% of their mean size.", "parts_in_r²SCAN_eV": {"initial_state": -1.14, "screening": -0.05}, "alignment_and_images_included_in_r²SCAN_eV": -0.4, "reference_sites_in_r²SCAN": [{"neighbours": "4 Sc at 2.08 to 2.16 Å", "Bader_charge_e": -1.38}]}], "structure_in_r²SCAN": {"shape": "One Zr lies on a 6-fold site of Sc, with 6 O at 1.98 to 2.21 Å. A 6-fold site of Sc is empty, 3.16 Å from the Zr. The empty site of Sc is of kind 1 of 2, which has 6 O at 2.12 Å in the perfect crystal. The site of Sc that holds Zr is of kind 2 of 2, which has 6 O at 2.08 to 2.16 Å in the perfect crystal.", "largest_force_eV_per_Å": 0.03, "triplet_above_the_closed_shell_at_this_structure_and_k_point_eV": 4.49, "nearest_and_most_shifted_atoms": {"columns": "atom, x, y and z (Å from the defect's middle), Bader charge (e), and initial-state shift (eV; O 1s, Sc 2p and Zr 3d) from its own site in the perfect crystal, or for one of the defect's own atoms from its reference", "rows": ["Zr1 1.034 -0.014 -1.198 +2.59 -0.95", "O2 0.523 1.395 0.090 -1.31 -0.60", "O3 0.098 -1.556 -0.204 -1.31 -0.71", "O4 2.639 -0.874 -0.191 -1.38 -0.16", "O5 2.577 0.916 -2.328 -1.39 -0.13", "O6 0.348 -1.261 -2.831 -1.39 -0.20", "O7 -0.111 1.384 -2.464 -1.38 -0.25", "O8 -2.427 1.136 -0.380 -1.31 -1.09", "O9 -2.152 1.589 2.598 -1.31 -1.14", "O10 -2.606 -1.388 2.317 -1.31 -1.14", "O11 0.369 -1.110 2.768 -1.31 -1.10", "Sc12 -3.115 0.045 3.601 +2.06 -0.78", "Sc13 -3.444 2.096 1.173 +2.06 -0.77", "Sc14 -1.069 -2.393 3.286 +2.06 -0.77", "Sc15 1.385 -2.095 1.267 +2.06 -0.63", "Sc16 -1.043 2.460 -0.887 +2.06 -0.66"]}, "references": {"Zr_Sc(+1)": "One Zr lies on a 6-fold site of Sc, with 6 O at 2.07 to 2.15 Å. The site of Sc that holds Zr is of kind 2 of 2, which has 6 O at 2.08 to 2.16 Å in the perfect crystal."}, "primitive_cell_Å": ["4.9169 4.9169 4.9169", "4.9169 -4.9169 -4.9169", "-4.9169 4.9169 -4.9169"], "supercell_matrix": [[1, 2, 1], [-2, -1, -1], [-1, 0, 1]], "nearest_image_Å": 13.9}, "run_times": ["r²SCAN relaxation in VASP, with core levels and a triplet's single point, 2 runs (159 to 160 atoms): 628 to 1,161 s each on 16 vCPUs (AMD EPYC).", "r²SCAN relaxation of the perfect cell in VASP, with core levels (160 atoms): 527 s on 16 vCPUs (AMD EPYC).", "r²SCAN single point in VASP, and its Bader charges in critic2, 3 runs (159 to 160 atoms): 238 to 498 s each on 16 vCPUs (AMD EPYC, Intel Xeon).", "r²SCAN single points without a core hole and with each, in VASP, from a semilocal warm-up, 3 runs (159 to 160 atoms): 513 to 1,427 s each on 16 vCPUs (AMD EPYC, Intel Xeon).", "HSE06 single point without a core hole, in VASP, from a semilocal warm-up, 3 runs (159 to 160 atoms): 1,832 to 2,988 s each on 16 vCPUs (AMD EPYC, Intel Xeon).", "HSE06 single point with a core hole, in VASP, from a semilocal warm-up, 5 runs (159 to 160 atoms): 1,723 to 2,514 s each on 16 vCPUs (AMD EPYC).", "PBEsol single points without a core hole and with each, in VASP, from a semilocal warm-up, 3 runs (159 to 160 atoms): 426 to 613 s each on 16 vCPUs (AMD EPYC, Intel Xeon).", "PBEsol single point without a core hole, in VASP, from a semilocal warm-up (160 atoms): 157 s on 16 vCPUs (AMD EPYC)."]}